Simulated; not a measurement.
{"formula": "Sr2PdCu3Sb4", "space_group": "P-4m2", "property": "Mössbauer parameters", "of": {"nucleus": "121Sb"}, "method": {"name": "r²SCAN", "program": "dft", "known_error": "In our tests its isomer shifts missed 16 measured ones by 0.5 mm/s on average, and its quadrupole couplings missed 83 measured ones of various elements, three of them Sb's, by 10% in the median."}, "notes": ["The parameters are for atoms at rest. Velocities are for the γ ray of 37.13 keV. The coupling is eQVzz, for the ground level's tabulated quadrupole moment Q of −543 mb (Stone, IAEA, INDC(NDS)-0833, 2021). A site's number counts its element's sites in the structure's order.", "The isomer shift is against InSb, from the density at the nucleus by a straight line that is fitted to the measured shifts of 16 sites. In our tests that line put InSb itself at +0.47 mm/s, and not at zero. How well it ranks similar crystals hasn't been tested.", "Spin–orbit coupling is left out, which can move the gradients at and beside Sb. In our tests it moved some heavy elements' by next to nothing, and Bi's in Bi₂Se₃ by over half."], "values": {"sites": {"Sb1": {"isomer_shift_mm_per_s": -1.28, "quadrupole_coupling_mm_per_s": 11.67, "Vzz_1e21_V_per_m2": -26.6, "asymmetry": 0, "Vzz_axis": "along c"}, "Sb2": {"isomer_shift_mm_per_s": -1.33, "quadrupole_coupling_mm_per_s": 11.24, "Vzz_1e21_V_per_m2": -25.6, "asymmetry": 0, "Vzz_axis": "along c"}, "Sb3": {"isomer_shift_mm_per_s": 1.61, "quadrupole_coupling_mm_per_s": -0.38, "Vzz_1e21_V_per_m2": 0.86, "asymmetry": 0.31, "Vzz_axis": "at right angles to c"}}, "mean_isomer_shift_mm_per_s": 0.15}, "structure": {"cell": {"a": 4.618, "c": 10.638}, "sites": [["Sr", "2g", 0, 0.5, 0.2388], ["Pd", "1a", 0, 0, 0], ["Cu", "1b", 0.5, 0.5, 0], ["Cu", "2g", 0, 0.5, 0.6292], ["Sb", "1c", 0.5, 0.5, 0.5], ["Sb", "1d", 0, 0, 0.5], ["Sb", "2g", 0, 0.5, 0.8706]], "relaxed_in": "r²SCAN", "starting_structure": "a calculated one from the Alexandria database"}, "ground_state": {"method": "r²SCAN", "program": "dft", "energy_above_hull_meV_per_atom": 36, "magnetic_order": "none"}, "notes_on_the_results": {"notes": ["By Löwdin's projections, Sb1's valence shell holds 1.70 s and 3.61 p electrons, of which the p orbital along the axis of Vzz holds 1.41 electrons, and the two across it 1.10 each on average; Sb2's valence shell holds 1.70 s and 3.60 p electrons, of which the p orbital along the axis of Vzz holds 1.40 electrons, and the two across it 1.10 each on average; Sb3's valence shell holds 1.53 s and 3.85 p electrons, of which the p orbital along the axis of Vzz holds 1.25 electrons, and the two across it 1.30 each on average. These counts move charge from anions to cations, so they compare only between sites with like neighbours, and to about 0.03 electron. In our tests such counts followed large changes of a gradient, but not always those of about 10%. In a few test crystals an s electron was worth about −19 mm/s of shift, and a p electron +1."]}, "run_times": {"this_property": ["r²SCAN single point with electric field gradients (10 atoms, 1,690 k-points): 32 s on 16 vCPUs (AMD EPYC).", "r²SCAN single point with electric field gradients (10 atoms, 784 k-points): 67 s on 4 vCPUs (AMD EPYC).", "r²SCAN single point (10 atoms, 384 k-points): 60 s on 4 vCPUs (AMD EPYC).", "Together these used 17 vCPU-minutes."]}}